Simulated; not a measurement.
{"formula": "Ca2GaSn2", "space_group": "C2/m", "property": "Mössbauer parameters", "of": {"nucleus": "119Sn"}, "method": {"name": "r²SCAN", "program": "dft", "known_error": "In our tests its isomer shifts missed 27 measured ones by 0.12 mm/s on average, and its splittings were typically a quarter off, and too large for tin(II)."}, "notes": ["The parameters are for atoms at rest. Velocities are for the γ ray of 23.87 keV. The splitting has the sign of eQVzz, for the excited level's tabulated quadrupole moment Q of −132 mb (Stone, IAEA, INDC(NDS)-0833, 2021). A site's number counts its element's sites in the structure's order.", "The isomer shift is against CaSnO₃ or SnO₂, from the density at the nucleus by a straight line that is fitted to the measured shifts of 27 sites. How well it ranks similar crystals hasn't been tested.", "Spin–orbit coupling is left out, which can move the gradients at and beside Sn. In our tests it moved some heavy elements' by next to nothing, and Bi's in Bi₂Se₃ by over half."], "values": {"sites": {"Sn1": {"isomer_shift_mm_per_s": 2.13, "quadrupole_splitting_mm_per_s": 0.56, "Vzz_1e21_V_per_m2": -6.6, "asymmetry": 0.44, "Vzz_axis": "towards a neighbouring Ga"}, "Sn2": {"isomer_shift_mm_per_s": 1.98, "quadrupole_splitting_mm_per_s": 1.58, "Vzz_1e21_V_per_m2": -18.4, "asymmetry": 0.47, "Vzz_axis": "along b"}}, "mean_isomer_shift_mm_per_s": 2.05}, "structure": {"cell": {"a": 11.647, "b": 4.662, "c": 11.015, "beta": 115.47}, "sites": [["Ca", "4i", 0.005, 0, 0.1727], ["Ca", "4i", 0.1768, 0, 0.6083], ["Ga", "4i", 0.3097, 0, 0.161], ["Sn", "4i", 0.3429, 0, 0.9248], ["Sn", "4i", 0.459, 0, 0.61]], "relaxed_in": "r²SCAN", "starting_structure": "a calculated one from the Alexandria database"}, "ground_state": {"method": "r²SCAN", "program": "dft", "energy_above_hull_meV_per_atom": 65, "magnetic_order": "none"}, "notes_on_the_results": {"notes": ["By Löwdin's projections, Sn1's valence shell holds 1.38 s and 2.84 p electrons, of which the p orbital along the axis of Vzz holds 0.98 electrons, and the two across it 0.93 each on average; Sn2's valence shell holds 1.40 s and 3.17 p electrons, of which the p orbital along the axis of Vzz holds 1.26 electrons, and the two across it 0.96 each on average. These counts move charge from anions to cations, so they compare only between sites with like neighbours, and to about 0.03 electron. In our tests such counts followed large changes of a gradient, but not always those of about 10%. In a few test crystals an s electron was worth about +3.6 mm/s of shift, and a p electron −0.4."]}, "run_times": {"this_property": ["r²SCAN single point with electric field gradients, 2 runs (10 atoms): 22 s (800 k-points) and 36 s (1,512 k-points) on 16 vCPUs (AMD EPYC).", "r²SCAN single point (10 atoms, 384 k-points): 18 s on 16 vCPUs (AMD EPYC).", "Together these used 20 vCPU-minutes."]}}